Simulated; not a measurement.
{"formula": "Ga2Al2GeO8", "space_group": "C2/m", "property": "relaxed structure and formation energy", "method": {"name": "r²SCAN", "program": "dft", "known_error": "On oxides and halides in our tests, it missed measured formation enthalpies by 0.07 eV per atom and volumes by 1% on average. Its competing phases and elements may have used any of our builds. Put on one zero, their energies agreed within 0.13 meV per atom in nine of ten, but about one magnetic run in fifty ended in another state."}, "notes": ["A learned potential took the relaxation's first steps, and DFT finished it. No distortion of lower symmetry was looked for, except any that an order of spins or orbitals brings, so the crystal may be unstable against one.", "The hull is built from a list of measured and predicted phases of these elements, in the same method. Most of those were relaxed by a learned potential and then loosely by DFT, which in a few left the potential's cell as it was.", "A label such as O1 counts that element's sites, in the structure's order.", "Our list of phases has no other structure of this formula, so none was compared.", "The gap in r²SCAN is typically 20 to 30% too narrow, by our tests."], "values": {"formation_energy_eV_per_atom": -2.497, "energy_above_hull_meV_per_atom": 5, "cohesive_energy_eV_per_atom": 5.53, "band_gap_eV": 3.79, "gap_is_direct": false, "least_direct_gap_eV": 3.84, "density_g_per_cm3": 4.91, "volume_Å3_per_atom": 10.25, "magnetic_order": "none", "dimensions_of_bonding": 3, "is_polar": false, "nearest_neighbours_Å": {"Ga–O": 1.81, "Ge–O": 1.84, "Al–O": 1.86}, "neighbours": {"Ga": "4 O (2 at 1.81, 1 at 1.84 and 1 at 1.87 Å) [GaO₄ tetrahedron]", "Al": "6 O (3 at 1.86, 1 at 1.97 and 2 at 1.98 Å) [AlO₆ octahedron, angles 79 to 104°]", "Ge": "6 O (2 at 1.84 and 4 at 1.94 Å) [GeO₆ octahedron, angles 81 to 99°]", "O1": "2 Ga at 1.81 Å and 1 Al at 1.86 Å", "O2": "1 Ge at 1.84 Å and 2 Al at 1.86 Å", "O3": "1 Ga at 1.87 Å and 3 Al (1 at 1.97 and 2 at 1.98 Å)", "O4": "1 Ga at 1.84 Å and 2 Ge at 1.94 Å"}, "shortest_distances_of_other_pairs_Å": {"Ga–Ga": 2.94, "Al–Al": 2.94, "Ge–Ge": 2.94, "Ga–Al": 3.16, "Ga–Ge": 3.28, "Al–Ge": 3.32}, "lowest_mixture_of_other_formulas": [{"formula": "Al2GeO5", "space_group": "P-1", "share_of_atoms": 0.615, "formation_energy_eV_per_atom": -2.762, "structure_is_by_analogy": true}, {"formula": "Ga2O3", "space_group": "C2/m", "share_of_atoms": 0.385, "formation_energy_eV_per_atom": -2.087, "structure_is_from": "the Materials Project"}], "energy_above_that_mixture_meV_per_atom": 5}, "structure": {"cell": {"a": 11.919, "b": 2.943, "c": 9.282, "beta": 125.06}, "sites": [["Ga", "4i", 0.4603, 0, 0.2836], ["Al", "4i", 0.2438, 0, 0.6362], ["Ge", "2a", 0, 0, 0], ["O", "4i", 0.1155, 0, 0.6905], ["O", "4i", 0.1596, 0, 0.2228], ["O", "4i", 0.3517, 0, 0.5364], ["O", "4i", 0.4339, 0, 0.0677]], "relaxed_in": "r²SCAN", "before_relaxation": {"source": "a calculated one from the Open Quantum Materials Database", "space_group": "C2/m", "cell": {"a": 11.775, "b": 2.953, "c": 9.299, "beta": 125.09}, "sites": [["Ga", "4i", 0.4572, 0, 0.2787], ["Al", "4i", 0.2435, 0, 0.6342], ["Ge", "2a", 0, 0, 0], ["O", "4i", 0.1182, 0, 0.6938], ["O", "4i", 0.1573, 0, 0.2262], ["O", "4i", 0.353, 0, 0.5362], ["O", "4i", 0.4259, 0, 0.06]]}}, "notes_on_the_results": {"notes": ["Through its 4 O, Ga shares corners with 2 Ga (Ga–O–Ga 108°), 5 Al and 2 Ge. Through its 6 O, Al shares edges with 4 Al, and corners with 5 Ga and 2 Ge. Through its 6 O, Ge shares edges with 2 Ge, and corners with 4 Ga and 4 Al.", "The formation energy is relative to α-Ga, fcc Al, diamond Ge and O₂ molecules.", "The relaxed crystal is itself among the listed phases, one from OQMD.", "No moments survive from a start with parallel spins.", "The band gap is indirect, from a point near k = (0.59, 0, −0.2) to Γ. The least direct gap lies at Γ. Here k is in the reciprocal axes of the conventional cell."]}, "run_times": {"relaxation_and_ground_state": ["The learned potential PET-MAD, first guess at the structure, which DFT may not use (13 atoms): 24 s on 4 vCPUs (AMD EPYC).", "r²SCAN single point, 2 runs (13 atoms): 6 s (81 k-points, spin-polarised) and 17 s (300 k-points) on 4 vCPUs (AMD EPYC).", "r²SCAN relaxation (13 atoms, 81 k-points, 6 steps): 5 s on 16 vCPUs (AMD EPYC).", "r²SCAN single point with band energies (13 atoms, 81 k-points, bands at 126 k-points): 8 s on 16 vCPUs (AMD EPYC).", "r²SCAN single point with band energies, 2 runs (13 atoms, 81 k-points): 5 s (bands at 11 k-points) and 7 s (bands at 16 k-points) on 4 vCPUs (AMD EPYC).", "Together these used 7.4 vCPU-minutes."]}}